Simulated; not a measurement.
{"formula": "SrCr2(P2O7)2", "space_group": "P-1", "property": "Bader charges", "method": {"name": "r²SCAN+U (U = 1 eV on Cr), with Bader's analysis of the density", "program": "our DFT code", "known_error": "In our tests on over 100 crystals, our DFT code's and VASP's mean charges of an element differed by 0.01 e in the median, and by about 0.3 e at most, in perchlorates, where our DFT code's match a calculation with all the electrons."}, "notes": ["Sites are numbered by element in the order of the structure's list, and are given only where an element's atoms differ by 0.05 e or more.", "A Bader charge is not an oxidation state: in a salt it's usually smaller, and in an alloy it also counts how the atoms share the space.", "Our own script averages the atoms' charges, and gives any maximum of the density on a bond between two like atoms of a non-metal or metalloid to those atoms.", "The remaining notes are on the crystal's structure and ground state.", "In our tests on oxides, the gap in r²SCAN with a U missed measured ones by 0.5 eV on average, and was about as often too wide as too narrow.", "r²SCAN+U can choose the wrong magnetic order, or give one to a crystal that really has none."], "caution": "The crystal's structure or ground state is in some doubt; see the notes after the results.", "structure": {"cell": {"a": 4.777, "b": 7.084, "c": 7.736, "alpha": 90.43, "beta": 92.16, "gamma": 106.69}, "sites": [["Sr", "1a", 0, 0, 0], ["Cr", "1b", 0, 0, 0.5], ["Cr", "1e", 0.5, 0.5, 0], ["P", "2i", 0.0378, 0.6229, 0.7557], ["P", "2i", 0.3813, 0.7644, 0.304], ["O", "2i", 0.0967, 0.8152, 0.6619], ["O", "2i", 0.1139, 0.3539, 0.0768], ["O", "2i", 0.1775, 0.8968, 0.2985], ["O", "2i", 0.1887, 0.5477, 0.3549], ["O", "2i", 0.316, 0.5672, 0.7897], ["O", "2i", 0.3795, 0.1856, 0.5587], ["O", "2i", 0.4859, 0.7541, 0.1182]], "relaxed_in": "r²SCAN+U (U = 1 eV on Cr)", "starting_structure": "a guess, made by putting other elements into another crystal's structure, and relaxing or resizing it with learned potentials"}, "values": {"mean_charges_e": {"Sr": 1.72, "Cr": 2.01, "P": 3.89, "O": -1.52}, "charges_of_unlike_sites_e": {"O1": -1.52, "O2": -1.52, "O3": -1.51, "O4": -1.6, "O5": -1.49, "O6": -1.49, "O7": -1.52}, "mean_basin_volumes_Å3": {"Sr": 18.1, "Cr": 7.6, "P": 2.8, "O": 14.7}}, "ground_state": {"method": "r²SCAN+U", "program": "our DFT code", "energy_above_hull_meV_per_atom": 0, "magnetic_order": "ferromagnetic", "kind_of_order_is_decided_in_this_method": false}, "notes_on_the_results": {"notes": ["The remaining notes are on the crystal's structure and ground state.", "The magnetic order is undecided, since the lowest states are too close to rank with confidence.", "The gap depends on the order: in r²SCAN+U and on the same k-points, another state, with opposed spins and no net moment, has a gap that is 0.24 eV wider."]}, "run_times": {"this_property": ["Our DFT code, r²SCAN+U single point with Bader charges (21 atoms, 180 k-points, spin-polarised): 66 s on 16 vCPUs (AMD EPYC)."]}}